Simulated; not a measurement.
{"formula": "Rb3Tl3CoF8", "space_group": "R-3m", "property": "magnetic ground state among collinear orders", "method": {"name": "r²SCAN+U (U = 2.3 eV on Co)", "program": "dft", "known_error": "On oxides and halides with a U in our tests, it told rightly whether a magnet has a net moment or is an antiferromagnet in 158 of 184, missed measured ordered moments by 0.3 μB on average, and gave an order to 10 of 11 that really have none. Its competing phases and elements may have used any of our builds. Put on one zero, their energies agreed within 0.13 meV per atom in nine of ten, but about one magnetic run in fifty ended in another state."}, "notes": ["The moments are spins alone, and a site's is that within a sphere whose radius is about 0.4 of its atom's shortest bond.", "The values with spin–orbit coupling rest on a further run, with no atom moved and the spins started along c. All the others leave it out.", "In our tests on five chlorides and bromides, the gap in r²SCAN with a U was up to 1.5 eV too narrow. We have tested no fluoride, whose gap may be several eV too narrow.", "With spin–orbit coupling a gap in r²SCAN+U is usually too narrow, so it needn't be nearer the real one than the gap without."], "caution": "Some of these results are doubtful; see the notes after them.", "structure": {"cell": {"a": 7.734, "c": 18.827}, "sites": [["Rb", "9d", 0.5, 0, 0.5], ["Tl", "9e", 0.5, 0, 0], ["Co", "3b", 0, 0, 0.5], ["F", "6c", 0, 0, 0.2503], ["F", "18h", 0.1275, 0.8725, 0.5639]], "relaxed_in": "r²SCAN+U (U = 2.3 eV on Co)", "starting_structure": "a calculated one from the Alexandria database"}, "values": {"magnetic_order": "ferromagnetic", "kind_of_order_is_decided_in_this_method": false, "net_moment_μB_per_formula_unit": 3.0, "magnetisation_T": 0.11, "site_moments_μB": {"Co": 2.67}, "with_spin_orbit": {"sizes_of_spin_moments_μB": {"Co": 2.66}, "net_spin_moment_μB_per_formula_unit": 3.0}, "without_it_on_the_same_k_points": {"sizes_of_spin_moments_μB": {"Co": 2.67}, "net_spin_moment_μB_per_formula_unit": 3.0}, "list_of_orders": [{"order": "spins opposed in all of the Co–Co pairs at 7.70 Å", "energy_meV_per_magnetic_atom": -0.1}, {"order": "spins opposed in 2/3 of the Co–Co pairs at 7.70 Å", "energy_meV_per_magnetic_atom": 0.0}, {"order": "spins opposed in 1/3 of the Co–Co pairs at 7.70 Å", "energy_meV_per_magnetic_atom": 0.0}, {"order": "parallel spins", "energy_meV_per_magnetic_atom": 0}]}, "ground_state": {"method": "r²SCAN+U", "program": "dft", "energy_above_hull_meV_per_atom": 71}, "notes_on_the_results": {"notes": ["By their coarse meshes of k-points, the list's energies can be several meV off.", "The magnetic order is undecided, since the lowest states are too close to rank with confidence. One of them has opposed spins and no net moment, and the values are for another. The spins lie 7.7 Å or more apart and hardly couple, so they would be paramagnetic at all but the lowest temperatures.", "No state is clearly lower than this one, of those found from five collinear starts. The list's distances and energies, per Co, are from rougher runs with fewer k-points, on the structure relaxed from parallel spins. With the full k-points, and relaxed only where that promised a gain, the best other state lies 0.1 meV per Co lower. That is so slight that parallel spins are shown by convention. The gap depends on the order: in r²SCAN+U and on the same k-points, another state, with opposed spins and no net moment, has a gap that is 0.09 eV wider. The list leaves out the state without moments, which lies at +2902.", "The electrons with a U may settle in several states, and this is the lowest that a search found in this cell."]}}